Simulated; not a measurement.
{"formula": "Rb2U3Se8", "space_group": "C2/m", "property": "magnetic ordering temperature, exchange couplings and magnons", "method": {"name": "r²SCAN+rVV10 fit to collinear orders' energies, with a classical Monte Carlo", "program": "The DFT code and UppASD 6.0.2", "known_error": "Our tests had too few crystals with such spins to give its error."}, "notes": ["These values belong to the calculated collinear order, which may well not be the real one, and another order would have others.", "The couplings are from the energies of collinear orders, with the relaxed crystal held. 18 runs were made, in cells of up to 26 atoms. The k-meshes have 24 to 48 points.", "The Curie–Weiss temperature is much rougher than an ordering temperature, and can have the wrong sign where couplings compete.", "With the same couplings, quantum spins S would have mean-field and Curie–Weiss temperatures (S + 1)/S times as large as these classical ones.", "An element's sites are numbered as they come in the structure.", "The remaining notes are on the crystal's structure and ground state.", "A partly filled 5f shell has several states in r²SCAN, and a calculation can end in one that is up to 0.1 eV per atom above the lowest, with another gap and another ranking of the magnetic orders.", "The ground state's moments on uranium are the spins alone, without the orbital moments that spin–orbit coupling brings. The real moments on uranium, and their order, may be quite different, or they may vanish.", "r²SCAN puts the filled 5f levels of uranium too high and the empty ones too low, so the real gap may be much wider than r²SCAN's.", "The ground state's two gaps alone don't show whether spin–orbit coupling has inverted the bands.", "r²SCAN+rVV10 can choose the wrong magnetic order, or give one to a crystal that really has none."], "caution": "Some of these results are doubtful; see the notes after them.", "structure": {"cell": {"a": 16.164, "b": 8.383, "c": 7.205, "beta": 107.96}, "sites": [["Rb", "4i", 0.2665, 0, 0.8339], ["U", "2a", 0, 0, 0], ["U", "4h", 0, 0.2584, 0.5], ["Se", "4i", 0.0972, 0, 0.397], ["Se", "4i", 0.3929, 0, 0.5364], ["Se", "8j", 0.095, 0.2289, 0.8901]], "relaxed_in": "r²SCAN+rVV10", "starting_structure": "a calculated one from the Alexandria database"}, "values": {"curie_temperature_K": null}, "ground_state": {"method": "r²SCAN+rVV10", "program": "dft", "energy_above_hull_meV_per_atom": 63, "magnetic_order": "ferrimagnetic", "kind_of_order_is_decided_in_this_method": false}, "notes_on_the_results": {"notes": ["The fit is too poor for any of the figures below to be given as a value. Such a misfit comes from couplings of more than two spins, from orbitals that are filled differently in different orders, or from longer couplings than could be fitted.", "They are fitted to E = −Σ J e·e over pairs of unit vectors, so a positive J favours parallel spins. There are 7 couplings, out to 8.0 Å, which take in those of longer bonds. Of the couplings, 3 are too small to tell from none, and taken as none. The fit misses the energies by 4.0 meV per spin, where those energies span 54 meV per spin. The spins are U1 1.3 and U2 1.4 μB, by the orders' net moments. Spin–orbit coupling is left out, and the functional describes the f moments of U badly, so what follows may be far from the truth.", "The chief couplings in meV, each with the first atom's number of such neighbours and how their spins lie: U2–U2 +43.2 (1 at 4.05 Å, parallel), +26.8 (1 at 4.33 Å, parallel), −5.3 (2 at 7.21 Å, parallel); U1–U2 −3.6 (4 at 4.20 Å, opposed).", "All of one atom's couplings add up to: U1 +14.5, U2 +66.6 meV. In such a sum each counts as positive where it favours this order. In the model, parallel spins lie 9.7 meV per spin above this order, with the structure held.", "Cooled in UppASD, the model ends in a spiral or canted state, 3.1 meV per spin below this order. That gain is 11.2% of the cooled state's energy. In that state the U1–U2 pairs at 4.20 Å that are opposed in this order have a mean cosine of −0.34, and the U2–U2 pairs at 7.21 Å that are parallel in this order have a mean cosine of −0.77. The gain is under twice what the fit misses its own energies by, so it doesn't show which state is really lower.", "In a classical Monte Carlo (UppASD) the cooled state orders at 83 K, against 312 K in mean field. That state isn't the collinear order that was calculated. In one direction its order has next to no stiffness, since its layers or chains are hardly coupled or since couplings cancel, and a lone layer or chain of such spins never quite orders. So the Monte Carlo's figure is only an estimate: the temperature at which the order spreads across the finite sample that was simulated, or across one of its layers. Whether and where the real crystal orders would depend on its anisotropy and on quantum fluctuations, which are left out. The Curie–Weiss temperature is +119 K for these classical spins. In a ferrimagnet the Curie–Weiss temperature describes only the susceptibility far above the transition, and says little about the transition itself.", "The remaining notes are on the crystal's structure and ground state.", "The magnetic order is undecided, since the lowest states are too close to rank with confidence."]}, "run_times": {"this_property": ["r²SCAN+rVV10 single point, 18 runs (spin-polarised): from 18 s (13 atoms, 48 k-points) to 2.8 min (26 atoms, 24 k-points) on 16 vCPUs, summing to 16 min.", "UppASD, classical Heisenberg Monte Carlo temperature scan with the model's ground state (3 spins and 8 couplings per cell, supercells of some thousands of spins): 40 s on 16 vCPUs (Intel Xeon).", "Together these used 4.5 vCPU-hours."]}}